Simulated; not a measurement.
{"step": "cyclo[C(CH2CH3)(SiI)CHCHCHCH]* → (EtCp)* + SiI*", "abbreviations": {"EtCp": "ethylcyclopentadienyl, C7H9"}, "face": "NiSi₂(111)", "about": "Part of a network of reactions for the thermal atomic layer deposition of NiSi2 on itself. The slab was cut from the crystal at rev-vdW-DF2's lattice (a = 5.437 Å), and is 10.9 Å thick, with its lowest 50% of atoms held and Si outermost. In rev-vdW-DF2 it had the lowest surface energy of 18 endings of 9 low-index faces that aren't polar, each in its smallest cell, at chemical potentials midway between those of the film's equilibria with its two neighbouring solids. In rev-vdW-DF2's tests of this slab with Cl, CO and an adatom, a finer k-mesh than the energies' moved an energy of adsorption by up to 0.02 eV (2.5%), a wider cell (where the site was the same) by 0.009 eV (1.1%), and more held layers by 0.01 eV (1.2%), where the percentages are of those energies' mean size.", "method": "Plane-wave PAW DFT in our DFT code. rev-vdW-DF2 made the structures and vibrations, from starts that learned potentials proposed, and r²SCAN+rVV10, optB88-vdW and RPBE are single points on those structures. optB88-vdW is close kin to rev-vdW-DF2, so their agreement shows little, and RPBE has no dispersion, so it binds large fragments too weakly. A star marks what is adsorbed. Each fragment is alone in its cell on a clean face, where a film that grows is crowded and rough. Energies are electronic, with no zero-point energy unless they say so. The slab is Ni36Si72, with its lowest 54 atoms held, in a cell of 1.15 nm² by 30 Å, with a dipole correction. Its k-mesh is 2×2 shifted for structures and 3×3 shifted for energies, which are extrapolated from a Gaussian smearing of 0.2 eV. Each energy had a search for lower electronic states. rev-vdW-DF2's also tested for a magnet, and the other methods have spin only where it found one. Wavenumbers are with the slab held still, so by the reduced mass the stretch of a bond to one of its atoms is too low, by up to about half where that atom is much the lighter. Reactants and products are each at their lowest found, and apart, from runs that aren't among those timed here. Atoms count as bonded within 1.22 times the sum of their covalent radii plus 0.1 Å, and hollows of different stacking aren't told apart.", "search": "The learned potential PET-MAD began 18 scans and 40 guesses with the bonds half made, and refined the lowest, which it also tried at 24 other places. Another learned potential climbed from 32 copies of the lowest tops. DFT tried 2 of the lowest paths, and a lower one may exist. Moves between sites and conformers are taken to be faster than the step. One calculator jumped between all these structures, which is the likely cause of any warning on its trajectory's energy.", "known_errors": ["Against 15 barriers of small molecules on Ru, Rh, Ir and NiAl, derived from measurements (three are those of functionals that match molecular beams, one of them RPBE), the mean absolute error was 0.41 eV (46% of the mean size) in rev-vdW-DF2, 0.50 (55%) in r²SCAN+rVV10, 0.35 (39%) in optB88-vdW and 0.16 (18%) in RPBE. On average rev-vdW-DF2 put the 7 from the gas 0.56 eV (77%) too low, the 5 splittings on the surface 0.29 eV (31%) too low and the 3 recombinations 0.28 eV (22%) too high. In rev-vdW-DF2, 29 differences between them of over 0.2 eV (0.87 on average) were 58% off, and 86% had the right sign. So rev-vdW-DF2 missed our pass mark (0.2 eV and 25%, with differences under 50% off and 85% right in sign). RPBE met it. Trends between faces are barely tested. No measured case had a halogen, a precursor or a large ligand, or was on Mo or a silicide.", "A random 162 steps were searched again on PET-MAD alone, about three times as hard and from another seed. In rev-vdW-DF2 its top was over 0.1 eV lower (about 14% of a typical barrier) in 24, and that much higher in 11. Only 10 of the lower ones were converged saddles that lead to the products, and those were at most 0.5 eV lower.", "As a test of the program alone, VASP made r²SCAN+rVV10 single points on the same structures for 1099 steps of smaller fragments without spin. Its barriers differed from our DFT code's by a mean 0.004 eV (0.6% of their mean size), and by at most 0.03."], "outcome": "The top is a saddle that was converged on DFT's forces, with a negative curvature along its mode. DFT relaxations from its two sides gave the structures before and after it. Those could stop at 0.05 eV/Å, so either may be a shelf and no true minimum.", "top_above_the_reactants_eV": {"rev-vdW-DF2": 0.68, "r²SCAN+rVV10": 0.83, "optB88-vdW": 0.65, "RPBE": 0.5, "range": "0.33 eV, 50% of their mean size (0.18 eV without RPBE)"}, "reaction_energy_eV": {"rev-vdW-DF2": 0.13, "r²SCAN+rVV10": 0.23, "optB88-vdW": 0.09, "RPBE": -0.16, "range": "0.39 eV, 256% of their mean size (0.14 eV without RPBE)", "signs": "differ, but only by RPBE's"}, "rates": {"about": "By transition-state theory, at kT/h over the highest in free energy of the top and the two sides, with no tunnelling, diffusion or count of equivalent paths. Where two fragments meet, a constant is per site, and is to be multiplied by both coverages. The adsorbate's atoms vibrate harmonically on a rigid slab, with imaginary modes and those under 50 cm⁻¹ raised to that, which understates the entropy of what is loosely bound.", "°C": [200, 300, 400], "forward": {"rev-vdW-DF2_zero_point_change_to_the_top_eV": -0.03, "rev-vdW-DF2_prefactor_over_the_top_at_300_°C_per_s": "4.3e+13", "log10_rate_constant_per_s": {"rev-vdW-DF2": [6.6, 7.9, 8.8], "r²SCAN+rVV10": [5.0, 6.6, 7.7], "optB88-vdW": [6.9, 8.1, 9.0], "RPBE": [8.5, 9.5, 10.1], "range": [3.5, 2.9, 2.4], "range_without_RPBE": [1.9, 1.5, 1.3]}}, "backward": {"rev-vdW-DF2_zero_point_change_to_the_top_eV": -0.01, "rev-vdW-DF2_prefactor_over_the_top_at_300_°C_per_s": "1.0e+12", "log10_rate_constant_per_s": {"rev-vdW-DF2": [6.2, 7.2, 8.0], "r²SCAN+rVV10": [5.8, 6.9, 7.6], "optB88-vdW": [6.2, 7.2, 7.9], "RPBE": [5.0, 6.3, 7.1], "range": [1.2, 0.9, 0.9], "range_without_RPBE": [0.4, 0.3, 0.4]}}}, "in_rev-vdW-DF2": {"apart": {"cyclo[C(CH2CH3)(SiI)CHCHCHCH]*": "Si to 1 Ni and 2 Si; C to 1 Si (×2)", "(EtCp)*": "C to 1 Si", "SiI*": "Si to 1 Ni and 2 Si; I to 1 Si"}, "along_the_path": {"before": {"eV_against_the_top_on_the_structures_mesh": -0.06, "parting_C8–Si9_Å": 2.05, "bonded": "Si to 2 Si; C to 1 Si"}, "top": {"eV_against_the_top_on_the_structures_mesh": 0.0, "parting_C8–Si9_Å": 2.59, "bonded": "Si to 1 Ni and 2 Si; C to 1 Si"}, "after": {"eV_against_the_top_on_the_structures_mesh": -0.01, "parting_C8–Si9_Å": 2.97, "bonded": "Si to 1 Ni and 2 Si; C to 1 Si"}}, "at_the_top": {"bonds_to_the_slab_Å": {"Si9–Si(s)": [2.38, 2.42], "Si9–Ni(s)": [2.65], "C11–Si(s)": [2.06]}, "own_bonds_Å": {"C1–C5": 1.52, "C5–C8": 1.52, "Si9–I10": 2.54, "C8–C11": 1.5, "C11–C13": 1.48, "C13–C15": 1.38, "C8–C17": 1.41, "C15–C17": 1.42}, "bader_charge_e": -0.45, "bader_charges_e": {"C1": 0.03, "C5": 0.06, "C8": -0.1, "Si9": 0.44, "I10": -0.43, "C11": -0.48, "C13": -0.06, "C15": -0.03, "C17": -0.05}, "work_function_eV": {"clean": 4.74, "with_it": 4.25}, "d_band_centre_of_the_bonded_atoms_when_clean_eV": -2.67, "largest_move_of_a_slab_atom_Å": 0.15, "wavenumbers_cm-1": "51i 25 37 67 70 79 111 121 129 160 191 230 237 266 285 347 409 536 589 639 741 749 807 835 836 893 909 959 984 1036 1044 1056 1087 1147 1203 1233 1265 1312 1360 1373 1388 1420 1435 1437 1483 2887 2935 2947 2978 2998 3007 3082 3101 3123", "structure_Å": "C1 0.00 0.00 3.12; H2 -0.94 0.42 2.74; H3 -0.26 -0.79 3.84; H4 0.52 -0.48 2.28; C5 0.86 1.06 3.80; H6 0.32 1.42 4.70; H7 1.79 0.60 4.19; C8 1.21 2.31 3.02; Si9 3.14 1.40 1.56; I10 4.79 0.53 3.29; C11 0.23 3.08 2.19; H12 -0.83 2.82 2.36; C13 0.62 4.49 2.38; H14 0.09 5.34 1.94; C15 1.79 4.56 3.10; H16 2.35 5.46 3.32; C17 2.13 3.24 3.53; H18 2.94 2.99 4.22; Ni(s) 4.10 0.81 -0.83; Si(s) 4.02 3.03 0.07; Si(s) 2.14 -0.22 0.06; Si(s) 0.25 3.00 0.14"}}, "run_times": ["a search for a fragment's poses with the learned potential PET-MAD (126 atoms): 465 s on 16 vCPUs (AMD EPYC).", "a search for a step's saddles with the learned potential PET-MAD (126 atoms): 3,586 s on 16 vCPUs (Intel Xeon).", "rev-vdW-DF2 search for a saddle and its ends in our DFT code, with the learned potential PET-MAD choosing the steps (126 atoms): 607 s on 16 vCPUs (AMD EPYC).", "rev-vdW-DF2 relaxation of a slab in our DFT code (108 atoms): 33 s on 16 vCPUs (AMD EPYC).", "rev-vdW-DF2 single point on a slab in our DFT code, with a search for lower electronic states, 3 runs (108 to 126 atoms): 26 to 456 s each on 16 vCPUs (AMD EPYC).", "r²SCAN+rVV10 single point on a slab in our DFT code, with a search for lower electronic states, 2 runs (108 to 126 atoms): 154 to 510 s each on 16 vCPUs (AMD EPYC, Intel Xeon).", "optB88-vdW single point on a slab in our DFT code, with a search for lower electronic states, 2 runs (108 to 126 atoms): 47 to 61 s each on 16 vCPUs (AMD EPYC).", "RPBE single point on a slab in our DFT code, with a search for lower electronic states, 2 runs (108 to 126 atoms): 34 to 49 s each on 16 vCPUs (AMD EPYC).", "searches for saddles and their ends with a learned potential, and not DFT (126 atoms): 20 s on one shared H100.", "rev-vdW-DF2 force constants of an adsorbate by finite differences in our DFT code, 3 runs (126 atoms): 731 to 1,486 s each on 16 vCPUs (AMD EPYC, Intel Xeon)."]}